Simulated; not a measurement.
{"formula": "CsReCl2F6", "space_group": "P2_1/c", "property": "magnetic ground state among collinear orders", "method": {"name": "r²SCAN", "program": "dft", "known_error": "On insulators without a U in our tests, it told rightly whether a magnet has a net moment or is an antiferromagnet in 124 of 135, missed measured ordered moments by 0.4 μB on average, and gave an order to 9 of 22 that really have none. Its competing phases and elements may have used any of our builds. Put on one zero, their energies agreed within 0.13 meV per atom in nine of ten, but about one magnetic run in fifty ended in another state."}, "notes": ["The moments are spins alone, and a site's is that within a sphere whose radius is about 0.4 of its atom's shortest bond. That holds only a third to three quarters of a 4d or 5d ion's spin.", "A label such as F1 counts that element's sites, in the structure's order.", "The values with spin–orbit coupling rest on a further run, with no atom moved and the spins started along c. All the others leave it out.", "The magnetic orders were compared without spin–orbit coupling, which is strong on Re, and can change which is lowest."], "caution": "Some of these results are doubtful; see the notes after them.", "structure": {"cell": {"a": 7.946, "b": 6.863, "c": 9.168, "beta": 122.56}, "sites": [["Cs", "2a", 0, 0, 0], ["Re", "2d", 0.5, 0, 0.5], ["Cl", "4e", 0.1086, 0.0113, 0.6248], ["F", "4e", 0.2834, 0.1854, 0.4068], ["F", "4e", 0.318, 0.703, 0.9496], ["F", "4e", 0.4454, 0.5198, 0.7742]], "relaxed_in": "r²SCAN", "starting_structure": "a calculated one from the Alexandria database"}, "values": {"magnetic_order": "ferromagnetic", "kind_of_order_is_decided_in_this_method": false, "net_moment_μB_per_formula_unit": 2.0, "magnetisation_T": 0.11, "site_moments_μB": {"Re": 0.91, "F1": 0.09, "F2": 0.04, "F3": 0.04}, "with_spin_orbit": {"sizes_of_spin_moments_μB": {"Re": 0.88}, "net_spin_moment_μB_per_formula_unit": 1.94}, "without_it_on_the_same_k_points": {"sizes_of_spin_moments_μB": {"Re": 0.91}, "net_spin_moment_μB_per_formula_unit": 2.0}, "list_of_orders": [{"order": "spins opposed in none of the Re–Re pairs at 5.73 Å, none at 6.86 Å and all at 7.53 Å", "energy_meV_per_magnetic_atom": 0.0}, {"order": "parallel spins", "energy_meV_per_magnetic_atom": 0}, {"order": "spins opposed in half of the Re–Re pairs at 5.73 Å, all at 6.86 Å and half at 7.53 Å", "energy_meV_per_magnetic_atom": 0.1}, {"order": "spins opposed in half of the Re–Re pairs at 5.73 Å, none at 6.86 Å and half at 7.53 Å", "energy_meV_per_magnetic_atom": 0.1}, {"order": "spins opposed in all of the Re–Re pairs at 5.73 Å, none at 6.86 Å and all at 7.53 Å", "energy_meV_per_magnetic_atom": 0.2}]}, "ground_state": {"method": "r²SCAN", "program": "dft", "energy_above_hull_meV_per_atom": 51}, "notes_on_the_results": {"notes": ["By their coarse meshes of k-points, the list's energies can be several meV off.", "The lowest orders that were compared lie within 1 meV per magnetic atom of each other, so in this method the crystal would order only below about 10 K, if at all, unless other pairs of spins couple more strongly.", "The crystal's relaxation moved far from the starting structure.", "The magnetic order is undecided, since the lowest states are too close to rank with confidence. One of them has opposed spins and no net moment, and the values are for another.", "This is the lowest state found from 12 collinear starts. The list's distances and energies, per Re, are from rougher runs with fewer k-points, on the structure relaxed from parallel spins. The list leaves out further states, from +0.2 up.", "Without a U, the gap in r²SCAN of a compound with moments on an open d shell can be several times too narrow."]}}